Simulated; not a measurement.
{"formula": "LaIr2Al5", "space_group": "Immm", "property": "Bader charges", "method": {"name": "r²SCAN, with Bader's analysis of the density", "program": "our DFT code", "known_error": "In our tests on over 100 crystals, our DFT code's and VASP's mean charges of an element differed by 0.01 e in the median, and by about 0.3 e at most, in perchlorates, where our DFT code's match a calculation with all the electrons."}, "notes": ["Sites are numbered by element in the order of the structure's list, and are given only where an element's atoms differ by 0.05 e or more.", "A Bader charge is not an oxidation state: in a salt it's usually smaller, and in an alloy it also counts how the atoms share the space.", "Our own script averages the atoms' charges, and gives any maximum of the density on a bond between two like atoms of a non-metal or metalloid to those atoms.", "Electrons between the atoms, as in an electride, count as an atom's unless the density has a maximum there.", "The values leave out spin–orbit coupling."], "structure": {"cell": {"a": 4.094, "b": 7.296, "c": 9.926}, "sites": [["La", "2a", 0, 0, 0], ["Ir", "4j", 0.5, 0, 0.2613], ["Al", "2d", 0.5, 0, 0.5], ["Al", "8l", 0, 0.1878, 0.339]], "relaxed_in": "r²SCAN", "starting_structure": "a calculated one from the Open Quantum Materials Database"}, "values": {"mean_charges_e": {"La": 1.56, "Ir": -4.59, "Al": 1.52}, "charges_of_unlike_sites_e": {"Al1": 1.63, "Al2": 1.5}, "mean_basin_volumes_Å3": {"La": 22.6, "Ir": 38.4, "Al": 9.8}}, "ground_state": {"method": "r²SCAN", "program": "our DFT code", "energy_above_hull_meV_per_atom": 45, "magnetic_order": "none"}, "run_times": {"this_property": ["Our DFT code, r²SCAN single point with Bader charges (8 atoms, 576 k-points): 21 s on 4 vCPUs (AMD EPYC)."]}}